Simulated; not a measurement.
{"formula": "Cd2GeP4", "space_group": "Pnma", "property": "surface energy and band edges", "of": {"face": "(1 0 0)", "termination": "Cd2GeP2, with 2 P at 0.34 Å beneath it as cut"}, "method": {"name": "r²SCAN on a slab, with HSE06 for the band edges that are marked so", "program": "dft", "known_error": "In our tests on ten faces, ionisation energies were on average 0.4 eV off in HSE06 and 0.8 in r²SCAN, and up to 1.1 and 1.7 too low (MgO), and seven faces' affinities 0.3 and 0.4 eV off on average, and up to 0.9 and 1.2; the surface energy is untested."}, "notes": ["The band edges given are the crystal's own.", "Broken Ge–P bonds may be left dangling, and a face that rebonds can have a far lower energy and other band edges.", "The surface stress is rough: in our test on one face of a metal, it went from 0.8 to 1.9 N/m with the mesh and the thickness.", "The cut breaks 4.6 Cd–P (2.62 Å) and 2.3 Ge–P (2.31 Å) bonds per nm², for the two new faces together.", "The slab is bare and stoichiometric. A learned potential (PET-OMat) chose its cut and starting positions, from which r²SCAN relaxed it, with its middle held. A reconstruction may have been missed."], "caution": "Some of these results are doubtful; see the notes after them.", "values": {"surface_energy_J_per_m2": 0.61, "ionisation_energy_eV": 5.1, "electron_affinity_eV": 4.24, "ionisation_energy_hse06_eV": 5.25, "electron_affinity_hse06_eV": 3.99, "work_function_eV": 5.02, "gap_at_face_eV": 0.0, "tensile_surface_stress_averaged_over_directions_N_per_m": 0.3, "outer_atoms_move_out_from_slab_middle_A": {"Ge": 0.32, "P": {"least": 0.04, "greatest": 0.37}, "Cd": -0.5}}, "structure": {"cell": {"a": 7.056, "b": 7.043, "c": 12.35}, "sites": [["Cd", "8d", 0.0914, 0.0185, 0.1331], ["Ge", "4c", 0.418, 0.25, 0.9206], ["P", "4c", 0.0959, 0.25, 0.4168], ["P", "4c", 0.0992, 0.25, 0.9621], ["P", "8d", 0.0433, 0.5151, 0.6708]], "relaxed_in": "r²SCAN", "starting_structure": "a guess, made by putting other elements into another crystal's structure, and relaxing or resizing it with learned potentials", "slab": {"atoms": 84, "thickness_A": 21.2, "surface_cell": {"a": 7.04, "b": 12.35, "gamma": 90.0}}}, "ground_state": {"method": "r²SCAN", "program": "dft", "energy_above_hull_meV_per_atom": 31, "magnetic_order": "none"}, "notes_on_the_results": {"notes": ["The face has states of its own at the Fermi level. Moments or a larger reconstruction could open a gap and lower the energy.", "HSE06 was run on a mesh that is coarse for a slab with no gap, so its band edges are less sure.", "The remaining notes are on the crystal's structure and ground state.", "At its size, the gap in r²SCAN is typically 20 to 40% too narrow, by our tests, and can be under half the real one."]}, "run_times": {"this_property": ["The learned potential PET-OMat, first guess at the structure, which DFT may not use (28 atoms): 16 s on 4 vCPUs (AMD EPYC).", "The learned potential PET-OMat, screening and relaxations of candidate slabs, 3 runs (at most 128 atoms): from 73 s (1 face) to 5.8 min (12 faces) on 16 vCPUs, summing to 11 min.", "r²SCAN relaxation in a fixed cell, 7 runs (cell with vacuum): from 27 s (56 atoms, 8 k-points, 6 steps) to 2.2 min (84 atoms, 8 k-points, 7 steps) on 16 vCPUs, summing to 9.3 min.", "r²SCAN single point, 4 runs (28 atoms): from 13 s (9 k-points, cell with vacuum) to 29 s (48 k-points) on 4 vCPUs (AMD EPYC), summing to 90 s.", "r²SCAN single point, 8 runs: from 25 s (56 atoms, 16 k-points, cell with vacuum) to 3.3 min (84 atoms, 40 k-points, cell with vacuum) on 16 vCPUs, summing to 8.7 min.", "r²SCAN single point with band energies, 3 runs (cell with vacuum): from 97 s (56 atoms, 16 k-points, bands at 16 k-points) to 4.8 min (84 atoms, 40 k-points, bands at 14 k-points) on 16 vCPUs (Intel Xeon), summing to 9.0 min.", "r²SCAN single point with band energies (28 atoms, 32 k-points, bands at 1 k-point): 19 s on 4 vCPUs (AMD EPYC).", "HSE06 single point with band energies (28 atoms, 24 k-points, bands at 6 k-points): 29 s on 32 vCPUs (AMD EPYC).", "HSE06 single point, 3 runs (cell with vacuum): from 55 s (28 atoms, 9 k-points) to 8.4 min (56 atoms, 6 k-points) on 16 vCPUs (Intel Xeon), summing to 15 min.", "Together these used 15 vCPU-hours.", "These runs were for 3 cuts of its faces together."]}}